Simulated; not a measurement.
{"formula": "Hf2ZrN2", "space_group": "R-3m", "property": "thermal expansion", "method": {"name": "the quasi-harmonic approximation to first order (Grüneisen's relation), by finite displacements in r²SCAN", "program": "The DFT code for the forces and stresses, with our own scripts for the phonons and their sums", "known_error": "In our test of r²SCAN on 24 metals, mostly elements, the mean coefficient near 300 K was typically 10% from the measured one, and nine in ten were within 27%, while along an axis r²SCAN and PBEsol differed by up to 7 × 10⁻⁶/K in seven metals, and by 17 in a layered one."}, "notes": ["The phonons are frozen waves at 2 special wavevectors, in supercells of up to 20 atoms, with the crystal pulled and pushed by up to 0.8%.", "The modes and the stiffness are kept as at 0 K, so above 300 K a real crystal's coefficient usually rises further than these do.", "The full quasi-harmonic approximation, which lets the crystal soften as it swells and here, as a simplification, takes each frequency as a straight line in the strain, is no surer than the first order.", "The middle third of the modes may mix unlike ones, so its mean frequency may be that of none of them.", "In our test, a finer set of wavevectors typically moved the Grüneisen parameter of a group of modes by under 0.1, but by up to 0.4, and its mean frequency by up to 6%.", "The listed modes are at the volume of 0 K, and their Grüneisen parameters are for pressure from all sides. A single mode's is less sure than a group's, above all at a low frequency.", "In a metal the axes are much less sure than their mean.", "Left out are defects, melting and other changes of phase, and any anharmonicity beyond the modes' shift with strain.", "A mean coefficient is over the directions, and at one temperature unless a range is named. The bulk moduli are Reuss's bound. Those at 0 and 300 K are the static lattice's at those temperatures' volumes, so they have only the softening that comes from swelling. The modes are grouped by frequency, and their Grüneisen parameters are weighted by heat capacity. Those, the thermal pressures and any compliances are at the volume of 0 K with zero-point motion, and the mean coefficient is the thermal pressure over three times the modulus there.", "Wavevectors q are in the reciprocal axes of the conventional cell.", "The values leave out spin–orbit coupling."], "structure": {"cell": {"a": 3.23, "c": 23.367}, "sites": [["Hf", "6c", 0, 0, 0.221], ["Zr", "3a", 0, 0, 0], ["N", "6c", 0, 0, 0.3903]], "relaxed_in": "r²SCAN", "starting_structure": "a calculated one, made by putting other elements into a structure from the Materials Project or the Crystallography Open Database and relaxing it with the learned potential PET-OMat"}, "values": {"mean_linear_expansion_at_300_K_1e-6_per_K": 6.3, "expansion_by_axis_at_300_K_1e-6_per_K": {"a": 6.4, "b": 6.4, "c": 6.2}, "thermal_pressure_by_axis_at_300_K_MPa_per_K": {"a": 4.0, "b": 4.0, "c": 4.0}, "compliances_at_0_K_per_TPa": {"S11 + S12": 2.3, "S13": -0.71, "S33": 2.95}, "mean_linear_expansion_by_temperature_1e-6_per_K": {"100 K": 3.1, "200 K": 5.3, "300 K": 6.3, "400 K": 6.8, "500 K": 7.1, "700 K": 7.4, "1000 K": 7.5, "1300 K": 7.6}, "mean_linear_expansion_from_300_to_1000_K_1e-6_per_K": 7.2, "fully_quasi_harmonic_expansion_at_300_K_1e-6_per_K": 6.5, "mean_gruneisen_parameter_at_300_K": 1.63, "mean_frequency_by_third_of_the_modes_cm-1": {"lowest": 122, "middle": 248, "highest": 483}, "gruneisen_parameter_by_third_of_the_modes": {"lowest": 1.7, "middle": 1.5, "highest": 1.7}, "part_of_mean_expansion_by_third_of_the_modes_1e-6_per_K": {"lowest": 2.5, "middle": 2.1, "highest": 1.7}, "thermal_pressure_at_300_K_MPa_per_K": 4.0, "zero_point_swelling_percent_of_volume": 0.47, "volume_at_300_K_Å3_per_atom": 14.19, "density_at_300_K_g_per_cm3": 11.15, "static_bulk_modulus_GPa": 216, "bulk_modulus_at_0_K_GPa": 212, "bulk_modulus_at_300_K_GPa": 210, "heat_capacity_at_constant_pressure_at_300_K_J_per_K_mol_atoms": 21.2, "specific_heat_at_300_K_J_per_g_K": 0.223, "electrons_part_of_heat_capacity_J_per_K_mol_atoms": 0.2, "calculated_wavevectors": [{"at": "q = (0, 1/4, 1/2)", "percent_of_zone": 50.0, "modes_as_cm-1_and_gruneisen_parameter": [[90, 1.0], [92, 1.0], [118, 1.9], [127, 1.9], [131, 1.9], [147, 1.8], [166, 1.5], [200, 1.51], [212, 1.38], [448, 1.88], [462, 1.81], [467, 1.66], [472, 1.77], [487, 1.68], [501, 1.55]]}, {"at": "q = (1/4, 1/4, 0)", "percent_of_zone": 50.0, "modes_as_cm-1_and_gruneisen_parameter": [[113, 1.2], [130, 1.3], [131, 2.3], [142, 2.4], [162, 1.4], [169, 1.6], [203, 1.48], [215, 1.46], [251, 1.61], [457, 1.81], [462, 1.72], [471, 1.71], [495, 1.58], [499, 1.66], [516, 1.54]]}]}, "ground_state": {"method": "r²SCAN", "program": "dft", "energy_above_hull_meV_per_atom": 0, "magnetic_order": "none"}, "notes_on_the_results": {"notes": ["The wavevectors were chosen by the learned potentials PET-OMAD and PET-MAD, which give 6.7 and 7.7 × 10⁻⁶/K for the mean coefficient at 300 K, on structures that the potentials relaxed and DFT didn't. In our tests such a set typically missed a denser one's mean coefficient by 1%, and one time in ten by 4%, and an axis by three times as much.", "No mode at these wavevectors has a negative Grüneisen parameter.", "In DFT the crystal has no imaginary mode at the wavevectors that were calculated for these numbers, near the volume that zero-point motion gives it. The electrons are smeared by 0.25 eV, which can hide an instability that comes from states near the Fermi level. The crystal is stable throughout the zone in the learned potentials PET-OMAD, PET-MAD and PET-OMat, on structures that the potentials relaxed and DFT didn't.", "A separate calculation of its harmonic spectrum, by frozen waves, found no imaginary mode at its own wavevectors."]}, "run_times": {"this_property": ["The learned potential PET-OMAD, relaxation, and quasi-harmonic phonons in supercells (5-atom unit cell): 63 s on 4 vCPUs (AMD EPYC).", "The learned potential PET-MAD, relaxation, and quasi-harmonic phonons in supercells (5-atom unit cell): 80 s on 4 vCPUs (AMD EPYC).", "The learned potential PET-OMat, relaxation, and quasi-harmonic phonons in supercells (5-atom unit cell): 64 s on 4 vCPUs (AMD EPYC).", "r²SCAN single point, 14 runs (5 atoms, 1,350 k-points): 23 to 31 s each on 4 vCPUs (Intel Xeon), summing to 6.1 min.", "r²SCAN single point, 36 runs (20 atoms): from 12 s (96 k-points) to 74 s (108 k-points) on 16 vCPUs, summing to 16 min.", "Together these used 4.8 vCPU-hours."]}}